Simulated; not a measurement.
{"formula": "BaMgO2", "space_group": "Cmcm", "property": "infrared spectrum", "method": {"name": "r²SCAN, from the harmonic vibrations at Γ and the Born charges", "program": "dft", "known_error": "In our tests of r²SCAN on 200 measured infrared and Raman lines of 41 crystals, half of the frequencies were within 1.6% and nine in ten within 7%, soft ones worst, but no intensity was compared with a measurement."}, "notes": ["By symmetry, the optical modes are 3Ag + 3B1g + 3B3g, seen in Raman spectra alone; 4B1u + 4B2u + 3B3u, seen in infrared spectra alone; and Au, seen in neither.", "Only a few kinds of bond are examined in naming a mode's motion, so it may also stretch others.", "The lines are at their harmonic, transverse frequencies. Stability away from Γ wasn't calculated. Intensities are areas, averaged over directions and for a mole of the formula as it's written. A relative one has the largest as 100, and is null where symmetry forbids the line. Brackets give the direction of the field that is absorbed. Only the main shares of the kinetic energy are given.", "The remaining notes are on the crystal's structure and ground state.", "The gap in r²SCAN is typically 20 to 30% too narrow, by our tests."], "caution": "Some of these results are doubtful; see the notes after them.", "values": {"infrared_active_lines": 11, "strongest_line_cm-1": 462, "its_intensity_km_per_mol": 439, "total_intensity_km_per_mol": 2371, "highest_polar_longitudinal_frequency_cm-1": 699, "lines": [{"frequency_cm-1": 78, "symmetry": "B1g", "relative_intensity": null, "raman_active": true, "kinetic_energy": "Ba 100%"}, {"frequency_cm-1": 84, "symmetry": "B3g", "relative_intensity": null, "raman_active": true, "kinetic_energy": "Ba 94%"}, {"frequency_cm-1": 88, "symmetry": "B1u (∥ c)", "relative_intensity": 26, "raman_active": false, "kinetic_energy": "O 79%"}, {"frequency_cm-1": 109, "symmetry": "Ag", "relative_intensity": null, "raman_active": true, "kinetic_energy": "Ba 95%"}, {"frequency_cm-1": 143, "symmetry": "B3u (∥ a)", "relative_intensity": 37, "raman_active": false, "kinetic_energy": "O 40%, Mg 31%, Ba 29%"}, {"frequency_cm-1": 185, "symmetry": "B2u (∥ b)", "relative_intensity": 66, "raman_active": false, "kinetic_energy": "O 53%, Ba 28%, Mg 19%"}, {"frequency_cm-1": 190, "symmetry": "B1u (∥ c)", "relative_intensity": 38, "raman_active": false, "kinetic_energy": "O 78%"}, {"frequency_cm-1": 193, "symmetry": "B1g", "relative_intensity": null, "raman_active": true, "kinetic_energy": "Mg 63%, O 36%"}, {"frequency_cm-1": 221, "symmetry": "Au", "relative_intensity": null, "raman_active": false, "kinetic_energy": "O 100%"}, {"frequency_cm-1": 234, "symmetry": "B3g", "relative_intensity": null, "raman_active": true, "kinetic_energy": "O 82%, Mg 16%"}, {"frequency_cm-1": 275, "symmetry": "B3u (∥ a)", "relative_intensity": 46, "raman_active": false, "kinetic_energy": "O 83%, Mg 17%"}, {"frequency_cm-1": 293, "symmetry": "Ag", "relative_intensity": null, "raman_active": true, "kinetic_energy": "O 74%, Mg 24%"}, {"frequency_cm-1": 317, "symmetry": "B1u (∥ c)", "relative_intensity": 48, "raman_active": false, "kinetic_energy": "O 52%, Mg 46%"}, {"frequency_cm-1": 400, "symmetry": "B2u (∥ b)", "relative_intensity": 95, "raman_active": false, "kinetic_energy": "Mg 51%, O 49%"}, {"frequency_cm-1": 422, "symmetry": "B2u (∥ b)", "relative_intensity": 3, "raman_active": false, "kinetic_energy": "O 96%"}, {"frequency_cm-1": 438, "symmetry": "B3g", "relative_intensity": null, "raman_active": true, "kinetic_energy": "Mg 83%"}, {"frequency_cm-1": 462, "symmetry": "B3u (∥ a)", "relative_intensity": 100, "raman_active": false, "kinetic_energy": "O 61%, Mg 39%", "motion": "stretches Mg–O"}, {"frequency_cm-1": 467, "symmetry": "B1g", "relative_intensity": null, "raman_active": true, "kinetic_energy": "O 64%, Mg 36%", "motion": "stretches Mg–O"}, {"frequency_cm-1": 471, "symmetry": "Ag", "relative_intensity": null, "raman_active": true, "kinetic_energy": "Mg 71%, O 26%", "motion": "stretches Mg–O"}, {"frequency_cm-1": 606, "symmetry": "B1u (∥ c)", "relative_intensity": 55, "raman_active": false, "kinetic_energy": "O 74%, Mg 26%", "motion": "stretches Mg–O"}, {"frequency_cm-1": 666, "symmetry": "B2u (∥ b)", "relative_intensity": 27, "raman_active": false, "kinetic_energy": "O 85%", "motion": "stretches Mg–O"}]}, "structure": {"cell": {"a": 3.484, "b": 12.075, "c": 5.985}, "sites": [["Ba", "4c", 0, 0.3717, 0.25], ["Mg", "4c", 0, 0.1039, 0.25], ["O", "4a", 0, 0, 0], ["O", "4c", 0, 0.6887, 0.25]], "relaxed_in": "r²SCAN", "starting_structure": "a calculated one from the Open Quantum Materials Database"}, "ground_state": {"method": "r²SCAN", "program": "dft", "energy_above_hull_meV_per_atom": 72, "magnetic_order": "none"}, "notes_on_the_results": {"notes": ["The second strongest line, at 400 cm⁻¹, is 95% as strong as the strongest, so a small error could make them change places.", "The Born charges, as means over directions and each element's atoms, are 2.61 for Ba, 1.84 for Mg and −2.22 for O.", "The remaining notes are on the crystal's structure and ground state.", "The crystal's relaxation began in space group Pnma with 16 atoms in the primitive cell, and ended within 0.03 Å of the higher symmetry of space group Cmcm.", "Another structure of this formula, one from the Materials Project in space group P3_121, lies 17 meV per atom below the crystal."]}, "run_times": {"this_property": ["r²SCAN DFPT Γ-point phonons, permittivity and Born charges with their ground state (8 atoms, 80 k-points, further k-points of its own for the field's response): 12 s on 16 vCPUs (AMD EPYC)."]}}